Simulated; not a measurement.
{"material": "amorphous Zr₇₂Ni₂₂Mo₆", "nominal_atomic_percent": {"Mo": 6.0, "Ni": 22.0, "Zr": 72.0}, "how_its_cells_were_made": "The learned potential PET-MAD-S 1.6 cooled 6 melts of about 100 atoms (starting temperature 1800 to 2000 K) at 14 to 16 K/ps, with its pressure corrected to DFT's, to 45% of their starting temperature, and then to 300 K in a few ps. VASP, in r²SCAN at one k-point, without spin, then relaxed each glass's atoms and volume at 0 K. So fast a quench leaves more disorder than a real glass has, and the composition may really crystallise or unmix.", "cell": "Number 1 of 6. One cell's values scatter about the glass's.", "atoms_in_the_cell": {"Mo": 6, "Ni": 22, "Zr": 72}, "structure": {"method": "A learned potential's quench, relaxed in r²SCAN by VASP.", "cubic_cell_side_angstrom": 12.562, "positions_angstrom": {"Mo": [[7.76, 9.39, 5.93], [1.05, 0.84, 2.36], [5.64, 9.31, 7.19], [11.91, 3.08, 10.75], [2.19, 6.6, 5.06], [10.87, 6.52, 1.57]], "Ni": [[0.46, 9.85, 9.78], [8.93, 8.32, 10.06], [11.04, 3.06, 6.61], [7.71, 6.65, 5.51], [10.28, 6.91, 8.46], [2.94, 3.75, 0.1], [5.84, 5.73, 1.51], [6.29, 1.35, 0.26], [1.47, 3.19, 1.88], [7.56, 9.96, 1.76], [9.59, 12.44, 8.97], [3.2, 0.65, 6.19], [3.94, 10.19, 2.26], [6.09, 7.12, 3.4], [5.54, 11.32, 10.18], [4.25, 4.55, 5.67], [8.47, 4.97, 9.29], [7.36, 9.9, 11.55], [2.39, 0.95, 9.15], [8.7, 11.79, 6.7], [1.2, 9.18, 5.42], [6.33, 3.11, 2.16]], "Zr": [[10.86, 0.48, 6.7], [10.2, 5.48, 11.21], [2.81, 9.11, 12.52], [11.56, 8.03, 10.48], [1.01, 11.03, 7.56], [9.77, 2.52, 9.07], [0.68, 5.11, 12.14], [3.43, 10.03, 5.47], [5.27, 8.71, 10.38], [2.42, 5.31, 7.4], [3.63, 12.37, 3.76], [2.24, 3.02, 4.68], [2.62, 3.87, 10.06], [7.12, 1.09, 7.93], [7.54, 7.31, 8.13], [0.95, 0.13, 5.13], [11.77, 2.48, 4.14], [7.56, 0.37, 10.83], [4.15, 2.53, 7.66], [0.29, 7.91, 0.8], [5.47, 3.85, 12.44], [8.8, 2.24, 2.45], [1.13, 10.36, 2.85], [3.81, 1.99, 1.71], [3.72, 6.29, 12.29], [5.47, 11.18, 0.17], [4.37, 1.24, 10.85], [5.31, 2.35, 4.6], [11.27, 3.38, 1.12], [2.62, 11.14, 10.41], [10.02, 7.67, 5.96], [6.47, 4.33, 6.82], [11.34, 10.35, 5.23], [12.32, 0.16, 9.66], [10.11, 4.97, 3.81], [3.09, 8.7, 8.08], [9.11, 8.31, 0.09], [12.45, 5.18, 5.78], [10.67, 9.8, 2.17], [0.12, 7.84, 7.43], [3.96, 4.83, 2.97], [4.23, 11.85, 8.1], [6.14, 12.06, 5.75], [7.1, 4.75, 3.97], [8.47, 2.14, 5.37], [8.55, 7.87, 3.23], [6.34, 0.24, 2.64], [12.19, 4.98, 8.88], [11.21, 0.02, 2.59], [7.5, 10.51, 8.75], [5.84, 8.18, 0.96], [10.38, 9.95, 8.01], [8.4, 5.35, 1.25], [12.24, 7.74, 3.83], [3.13, 7.82, 2.96], [1.95, 7.12, 10.11], [0.74, 5.23, 2.78], [12.55, 10.98, 12.44], [2.71, 12.02, 0.71], [4.85, 5.99, 8.91], [8.69, 11.52, 4.11], [5.0, 7.07, 5.66], [7.09, 6.31, 11.18], [6.52, 3.39, 9.69], [0.92, 2.38, 7.58], [5.95, 9.76, 3.8], [10.59, 0.95, 11.88], [9.38, 4.84, 6.88], [8.47, 3.04, 12.0], [8.67, 11.9, 0.9], [9.91, 10.74, 10.86], [1.25, 1.74, 11.99]]}}, "density": {"method": "The volume that VASP's r²SCAN gave after the learned potential's quench.", "known_error": "Against 31 measured amorphous metals it was 3% high on average, and its root-mean-square error in a change was 9%.", "g_per_cm3": 7.07}, "resistivity": {"method": "Calculated by the Kubo–Greenwood formula, in r²SCAN without spin, by our plane-wave PAW DFT code, at 500 eV on a shifted 3×3×3 mesh. The formula's delta function is broadened to a half-width of 0.1 eV at 1/e of its height. The conductivity is averaged over the axes. The structure is VASP's relaxed one, with no thermal motion, so the temperature enters only by the Fermi function. Spin–orbit coupling, localisation beyond the cell, and a real sample's impurities, voids and surfaces are left out.", "known_error": "It narrowly missed our bar on 93 measured amorphous metals with under 40% of Mn, Fe and Co. It was about 10% low on average, and the root-mean-square error of the logarithm was 26% (32% among films), against 53% for one constant. By a split made afterwards, the 71 that are based on transition metals give 21% against 28%, with 83% of clearly different pairs in the right order, where our bar is 85%. All ten that measure over 300 µΩ cm came out at 0.4 to 0.7 of that. Only one of the 93 held nitrogen, and none was a boride or phosphide of an early transition metal.", "at_300_k_microohm_cm": 153.0, "at_other_broadenings_microohm_cm": {"0.05 eV": 155.0, "0.2 eV": 150.0, "0.4 eV": 143.0}, "notes_on_the_results": {"cautions": ["Among the checked alloys that were calculated at 100 to 200 µΩ cm, one constant did as well as this method (22%), so a small difference from another such alloy may not be real."]}}, "density_of_states": {"method": "Our sums over the same levels, in r²SCAN without spin, by our plane-wave PAW DFT code, each broadened by exp(−x²/s²) with s = 0.15 eV, and counting both spins.", "known_error": "It wasn't checked against measurements. A measured Sommerfeld coefficient is larger than the bare one, by the electrons' coupling to vibrations and spins.", "at_the_fermi_level_per_ev_and_atom": 1.0}, "run_times": ["r²SCAN ground state and Kubo–Greenwood sums in our DFT code (100 atoms): 432 s on 16 vCPUs (AMD EPYC)."]}